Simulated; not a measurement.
{"formula": "KPuCl6", "space_group": "C2/m", "property": "relaxed structure and formation energy", "method": {"name": "r²SCAN+rVV10", "program": "dft", "known_error": "On compounds of Pa to Cm in our tests, with or without rVV10, it missed over 50 measured formation enthalpies by 0.07 to 0.08 eV per atom and 147 volumes by 2.2% on average."}, "notes": ["A learned potential took the relaxation's first steps, and DFT finished it. No distortion of lower symmetry was looked for, except any that an order of spins or orbitals brings, so the crystal may be unstable against one.", "In our tests the cohesive energies of Th to Cm missed by up to 1 eV per atom.", "The density takes Pu's mass number as 244.", "A label such as Cl1 counts that element's sites, in the structure's order.", "The formation energy is relative to bcc K, distorted δ-Pu (not its usual form, antiferromagnetic in r²SCAN+rVV10, unlike the real metal) and Cl₂ molecules.", "A partly filled 5f shell has several states in r²SCAN, and a calculation can end in one that is up to 0.1 eV per atom above the lowest, with another gap and another ranking of the magnetic orders.", "The moments on plutonium are the spins alone, without the orbital moment, which opposes the spin and is usually as large or larger. The real moments on plutonium, and their order, may be quite different, or they may vanish.", "Plutonium has no stable isotope, so this crystal is radioactive.", "Its gap is called direct or indirect in the zone of the magnetic cell, which is twice as large as the crystal's primitive cell and folds its bands. r²SCAN puts the filled 5f levels of plutonium too high and the empty ones too low, so the real gap may be much wider than r²SCAN's, as it was by 1.5 to 2 eV in our tests of three dioxides.", "r²SCAN+rVV10 can choose the wrong magnetic order, or give one to a crystal that really has none."], "caution": "Some of these results are doubtful; see the notes after them.", "values": {"formation_energy_eV_per_atom": -1.919, "cohesive_energy_eV_per_atom": 3.48, "band_gap_eV": 1.03, "gap_is_direct": true, "least_direct_gap_eV": 1.03, "density_g_per_cm3": 3.49, "volume_Å3_per_atom": 29.47, "magnetic_order": "antiferromagnetic", "kind_of_order_is_decided_in_this_method": true, "net_moment_μB_per_formula_unit": 0.0, "dimensions_of_bonding": 3, "is_polar": false, "nearest_neighbours_Å": {"Pu–Cl": 2.51, "K–Cl": 3.26}, "neighbours": {"K": "12 Cl at 3.26 to 3.75 Å", "Pu": "6 Cl at 2.51 Å [PuCl₆ octahedron]", "Cl1": "1 Pu at 2.51 Å and 2 K at 3.26 and 3.75 Å", "Cl2": "1 Pu at 2.51 Å and 2 K at 3.43 and 3.71 Å"}}, "structure": {"cell": {"a": 7.865, "b": 9.978, "c": 6.195, "beta": 104.13}, "sites": [["K", "2a", 0, 0, 0], ["Pu", "2d", 0, 0.5, 0.5], ["Cl", "4i", 0.214, 0, 0.6104], ["Cl", "8j", 0.1216, 0.3245, 0.7852]], "relaxed_in": "r²SCAN+rVV10", "before_relaxation": {"source": "a calculated one from the Alexandria database", "space_group": "C2/m", "cell": {"a": 7.633, "b": 11.312, "c": 6.803, "beta": 104.38}, "sites": [["K", "2a", 0, 0, 0], ["Pu", "2d", 0, 0.5, 0.5], ["Cl", "4i", 0.237, 0, 0.6625], ["Cl", "8j", 0.1584, 0.3437, 0.7462]]}}, "notes_on_the_results": {"notes": ["The crystal's relaxation moved far from the starting structure.", "The crystal's strongest bonds, judged by their lengths, formed layers before its relaxation, and now form a three-dimensional network. A bond that joins them, K–Cl, has shortened from 4.54 to 3.71 Å.", "No energy above the hull was calculated in this method.", "The gap can differ in other magnetic orders that lie close in energy.", "The f electrons can settle in several states here, and a plain start needn't reach the lowest. So after a first relaxation and search of the magnetic orders, the DFT code searched for it, on coarse settings and with no symmetry imposed. The r²SCAN+rVV10 structure and order were then found again, starting from that search's orbitals. A lower state may still exist, as in a larger cell. Each search of the orbitals was also tried with a negligible U, of 10⁻⁶ eV, which can change where it ends. The crystal isn't compared with competing phases, since their orbitals weren't searched in that way. The ground state wasn't run with spin–orbit coupling."]}, "run_times": {"relaxation_and_ground_state": ["The learned potential PET-OMat, first guess at the structure, which DFT may not use (8 atoms): 7 s on 4 vCPUs (AMD EPYC).", "r²SCAN+rVV10 single point, 19 runs (spin-polarised): from 34 s (8 atoms, 80 k-points, light settings) to 4.7 min (16 atoms, 45 k-points) on 4 vCPUs, summing to 26 min.", "r²SCAN+rVV10 single point, 10 runs (spin-polarised): from 17 s to 70 s (both of those: 16 atoms, 48 k-points, light settings) on 16 vCPUs (AMD EPYC), summing to 5.0 min.", "r²SCAN+rVV10 relaxation, 6 runs (spin-polarised): from 46 s (8 atoms, 160 k-points, 2 steps) to 5.2 min (8 atoms, 80 k-points, 21 steps) on 16 vCPUs, summing to 11 min.", "r²SCAN+rVV10 relaxation, 2 runs (8 atoms, spin-polarised): 4.1 min (160 k-points, 2 steps) and 6.8 min (80 k-points, 13 steps) on 4 vCPUs (Intel Xeon).", "r²SCAN+rVV10 search for the lowest filling of the orbitals, 6 runs (spin-polarised, light settings): from 55 s (8 atoms, 12 k-points) to 6.2 min (16 atoms, 9 k-points) on 4 vCPUs (Intel Xeon), summing to 24 min.", "r²SCAN+rVV10 single point with band energies (16 atoms, 80 k-points, bands at 80 k-points, spin-polarised): 94 s on 16 vCPUs (Intel Xeon).", "r²SCAN+rVV10 single point with band energies (16 atoms, 80 k-points, bands at 32 k-points, spin-polarised): 5.7 min on 4 vCPUs (Intel Xeon).", "Together these used 9.1 vCPU-hours."]}}